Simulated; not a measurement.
{"formula": "K3Re2OBr10", "space_group": "I422", "property": "magnetic ground state among collinear orders", "method": {"name": "r²SCAN+rVV10", "program": "dft", "known_error": "On insulators without a U in our tests, it told rightly whether a magnet has a net moment or is an antiferromagnet in 124 of 135, missed measured ordered moments by 0.4 μB on average, and gave an order to 9 of 22 that really have none. Its competing phases and elements may have used any of our builds. Put on one zero, their energies agreed within 0.13 meV per atom in nine of ten, but about one magnetic run in fifty ended in another state."}, "notes": ["The moments are spins alone, and a site's is that within a sphere whose radius is about 0.4 of its atom's shortest bond. That holds only a third to three quarters of a 4d or 5d ion's spin.", "A label such as Br2 counts that element's sites, in the structure's order.", "The values with spin–orbit coupling rest on a further run, with no atom moved and the spins started along c. All the others leave it out.", "Without a U, the gap in r²SCAN+rVV10 of a compound with moments on an open d shell can be several times too narrow.", "The magnetic orders were compared without spin–orbit coupling, which is strong on Re, and can change which is lowest."], "caution": "Some of these results are doubtful; see the notes after them.", "values": {"magnetic_order": "antiferromagnetic", "kind_of_order_is_decided_in_this_method": false, "net_moment_μB_per_formula_unit": 0.0, "site_moments_μB": {"Re": [0.74, -0.74, 0.36, -0.36], "O": [0.1, -0.1], "Br2": [0.04, -0.04]}, "with_spin_orbit": {"sizes_of_spin_moments_μB": {"Re": {"from": 0.45, "to": 0.56}}}, "without_it_on_the_same_k_points": {"sizes_of_spin_moments_μB": {"Re": {"from": 0.36, "to": 0.74}}}, "list_of_orders": [{"order": "spins opposed in all of the Re–Re pairs at 3.68 Å, half at 7.35 Å and all at 7.37 Å (0.6 to 1.0 μB on Re)", "energy_meV_per_magnetic_atom": -124}, {"order": "spins opposed in all of the Re–Re pairs at 3.68 Å, none at 7.35 Å and none at 7.37 Å (0.6 to 1.0 μB on Re)", "energy_meV_per_magnetic_atom": -100}, {"order": "spins opposed in all of the Re–Re pairs at 3.68 Å, all at 7.35 Å and none at 7.37 Å (0.6 to 1.0 μB on Re)", "energy_meV_per_magnetic_atom": -98}, {"order": "the ground state's order (spins opposed in none of the Re–Re pairs at 3.68 Å, half at 7.35 Å and all at 7.37 Å)", "energy_meV_per_magnetic_atom": -25}, {"order": "parallel spins", "energy_meV_per_magnetic_atom": 0}]}, "structure": {"cell": {"a": 7.127, "c": 18.44}, "sites": [["K", "2a", 0, 0, 0], ["K", "4d", 0, 0.5, 0.25], ["Re", "4e", 0, 0, 0.4015], ["O", "2b", 0, 0, 0.5], ["Br", "4e", 0, 0, 0.2621], ["Br", "16k", 0.1822, 0.3005, 0.396]], "relaxed_in": "r²SCAN+rVV10", "starting_structure": "a calculated one, made by putting other elements into a structure from the Materials Project or the Crystallography Open Database and relaxing it with the learned potential PET-OMat"}, "ground_state": {"method": "r²SCAN+rVV10", "program": "dft", "energy_above_hull_meV_per_atom": 42}, "notes_on_the_results": {"notes": ["By their coarse meshes of k-points, the list's energies can be several meV off.", "The crystal's relaxation began in space group I4/mmm with 16 atoms in the primitive cell, and didn't keep that symmetry.", "The magnetic order is undecided, since the states that were compared may fill their orbitals differently. The values are for the one that ends lowest. Spins are opposed in all of the Re–Re pairs at 7.13 Å and in none at 10.08 Å. The spins form alternating (1 −1 0) layers, 5.0 Å apart. In the usual tetragonal axes of the undistorted crystal, they are (110) layers. The pairs that O bridges at over 140° are Re–O–Re at 3.63 Å (180°), all parallel.", "This is the lowest state found from 19 collinear starts. The list's distances and energies, per magnetic atom, are from rougher runs with fewer k-points, on one structure from earlier in the search, far from the final one. With the two compared states relaxed and with the full k-points, this state lies 247 meV per magnetic atom below parallel spins. The order that is lowest in the list ends 140 meV per magnetic atom above this one. The list leaves out further states, from +2.2 up. In the list, the state at −98 is a metal. The atoms that count as magnetic here are half of the Re.", "This order ends lower than in the list, after a relaxation that strains the crystal by up to 4.0% and shifts atoms by up to 0.63 Å.", "A start with parallel spins that is relaxed from this order's structure ends 16.1 meV per magnetic atom above it. So the larger difference holds a change of structure, and isn't only a coupling of the spins.", "The starting structure's symmetry leaves electrons in a partly filled degenerate level, so strains that split it were tried too, and led to this state. Parallel spins weren't found with it split alike, so the difference between the two isn't a coupling of spins alone."]}}